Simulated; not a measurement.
{"material": "amorphous SiO₂/largely crystalline HfO₂ with an oxide layer of 75% Ti and 25% Ce", "family": "dipole layers between amorphous silica and largely crystalline hafnia", "design": {"dopant": "Ti", "codopant": "Ce", "share": 25}, "added_cations_1e14_per_cm2": {"Ce": 1.81, "Ti": 5.44}, "method": "Learned potentials made this structure. NEP89 quenched the two films, and PET-MAD relaxed them, and then, with every mass set to 25 u, melted the middle of the stack at 5000 K, held it at 3200 K for 4.5 ps, cooled it to 1400 K in 9 ps and then to 100 K, and relaxed it. r²SCAN at 500 eV (PAW, Γ point, dipole correction) then relaxed it for up to 12 steps, towards 0.12 eV/Å. Atoms tagged 0 stayed where the potentials put them, and those tagged 2 moved as one body. The undoped stacks' and crystalline oxides' values were calculated beforehand in the DFT code, with the same PAW files. A threshold shift is the vacuum step of a blank, which is the same stack with a layer of HfO₂, less this stack's.", "check_against_measurements": "This method missed its check: for six elements, differences between mean shifts were 0.32 V off, where 0.25 was allowed and predicting no change gives 0.44. That supports a large change's direction, and not its size. The other quantities are unchecked. No measured shift was compared for Ce. Measured with Ti alone, in other stacks: about +0.25 V for 1 nm of its oxide (Maeng et al., Applied Physics Letters 96, 082905, 2010).", "limits": "There is no silicon channel, gate metal or fixed charge, and the layer was put at the interface by hand. The potentials have no explicit long-range electrostatics. PET-MAD's energies favour large dipoles more than r²SCAN's do, so it probably exaggerates differences between layers. The slab's free faces can set its gap. The melt's height is fixed by an assumed volume for each oxide, which the added thickness mostly repeats.", "note": "This is one small glass. Its step scatters from glass to glass by 0.6 to 1.2 V, depending on the layer, so only the mean of many is a prediction. A state's shares are as the DFT code divides it among the atoms, and another division would give other shares.", "zero_of_the_shifts": "The blank only adds HfO₂ to HfO₂, which should shift nothing, yet its vacuum step lies 0.26 ± 0.05 V from that of the stack with no layer, for an unknown cause. So the zero of these shifts is unsure by about that much, and those from the blank were mostly more negative than the measured ones.", "threshold_shift_of_all_cells_V": {"mean": -0.278, "standard_error": 0.061, "cells": 122, "mean_from_the_stack_with_no_layer": -0.015}, "r2SCAN": {"vacuum_step_hafnia_less_silica_eV": -1.131, "slab_gap_eV": 0.845, "highest_filled_state_shares": {"O": 0.92, "Si": 0.0, "Hf": 0.05, "Ce": 0.03, "Ti": 0.0}, "lowest_empty_state_shares": {"O": 0.04, "Si": 0.0, "Hf": 0.0, "Ce": 0.96, "Ti": 0.0}, "threshold_shift_V": -0.872, "largest_force_left_eV_per_angstrom": 0.059, "dopants": {"Ce": {"effective_coordination_number": 5.43, "oxygen_bond_angstrom": 2.269, "share_of_its_oxygens_on_Si": 0.43, "share_of_its_oxygens_on_Hf": 0.64}, "Ti": {"effective_coordination_number": 4.55, "oxygen_bond_angstrom": 1.873, "share_of_its_oxygens_on_Si": 0.3, "share_of_its_oxygens_on_Hf": 0.7}}, "Si_O_Si_bridges": 41, "oxygens_on_one_Si": 14, "O_O_bonds": 0}, "structure_from_the_learned_potentials": {"cell_angstrom": [10.5, 10.5, 30.0], "elements": "O O Si O Si Si Si O O O O Si O O O O O O O Si O Si O Si O Si Si O O Si O Si O O O O O Si O O Si O Si Si O O Si O O O O Si Si O O O Si O Si O O O O O O O O Si O Si Si O Hf O O Hf O Hf O O Hf O Hf O O O O O Hf Hf O O Hf O O O O Hf O O Hf O O O O O O O Hf Hf O O O O Hf O Hf O Hf Hf O O Hf Hf Hf O O Hf O O Hf O Hf O O O O Hf O Hf O O O O Ce O O O O O O Ti O Ti Ti O O Ti O Ti O Ti O O O O Ce O", "tags": "011100011011011010010101011011011011110001000101111110110001100010011101221111111222212112211211212112111122122121222221122211212222211122112121111111111111111111111111", "positions_angstrom": [[1.367, 3.552, 9.35], [1.886, 5.171, 11.339], [6.975, 4.753, 9.818], [4.443, 4.652, 12.513], [2.68, 0.043, 7.555], [1.785, 3.06, 7.854], [7.221, 2.867, 6.239], [4.449, 9.768, 13.448], [6.272, 9.306, 11.665], [1.906, 1.447, 7.787], [7.881, 0.873, 11.28], [4.856, 8.774, 12.243], [5.672, 4.278, 8.942], [10.24, 6.003, 15.559], [4.996, 7.235, 12.702], [3.459, 10.0, 8.901], [1.35, 0.29, 14.463], [0.466, 3.497, 6.929], [2.461, 7.602, 8.881], [4.931, 0.798, 18.189], [6.526, 1.433, 5.838], [0.776, 7.085, 14.913], [8.234, 2.994, 7.591], [7.557, 9.843, 10.875], [9.153, 5.465, 6.861], [5.61, 5.769, 12.476], [8.012, 0.526, 15.554], [6.089, 9.77, 7.072], [8.793, 8.833, 11.142], [7.49, 2.42, 11.518], [8.081, 5.749, 9.18], [10.41, 8.918, 11.125], [0.563, 2.927, 11.757], [5.876, 3.805, 6.452], [10.288, 9.187, 19.125], [4.004, 5.394, 16.455], [6.438, 5.588, 11.111], [1.784, 3.598, 10.909], [10.291, 7.312, 8.174], [7.688, 7.738, 7.649], [4.943, 3.433, 7.763], [9.261, 0.196, 14.568], [8.811, 6.591, 7.982], [9.366, 3.856, 6.709], [3.839, 0.305, 6.407], [3.769, 8.63, 11.035], [5.399, 0.698, 6.804], [3.204, 2.841, 11.2], [9.974, 5.24, 12.348], [8.3, 0.977, 17.13], [0.543, 7.481, 11.492], [0.867, 6.084, 12.202], [9.973, 3.65, 12.735], [5.242, 8.067, 8.862], [7.747, 3.406, 10.272], [7.079, 1.825, 15.168], [3.756, 8.474, 9.433], [8.5, 3.417, 5.319], [6.584, 8.789, 8.239], [5.892, 2.511, 11.828], [1.53, 6.358, 13.675], [1.533, 9.385, 7.259], [3.312, 3.668, 7.552], [7.314, 9.8, 9.288], [8.507, 2.974, 12.666], [0.505, 9.265, 9.651], [5.182, 1.82, 7.994], [0.074, 9.983, 13.877], [8.831, 4.271, 16.738], [4.417, 3.053, 12.281], [1.046, 8.33, 8.437], [0.214, 10.042, 12.263], [8.45, 9.523, 23.146], [4.952, 0.459, 24.673], [3.04, 3.63, 18.842], [8.649, 0.078, 19.062], [4.872, 7.667, 15.764], [6.918, 5.179, 20.241], [10.383, 1.146, 19.063], [4.663, 9.122, 20.947], [10.191, 2.648, 20.511], [10.198, 5.391, 22.865], [1.446, 4.272, 23.15], [3.2, 0.135, 22.862], [3.199, 5.383, 22.855], [8.425, 1.453, 20.537], [10.2, 0.14, 22.854], [6.921, 9.819, 15.459], [1.4, 5.126, 19.318], [6.7, 6.859, 24.247], [1.448, 0.457, 24.675], [4.816, 1.41, 21.131], [3.561, 7.273, 17.314], [1.446, 2.9, 24.624], [10.492, 6.696, 18.499], [6.884, 3.373, 19.018], [4.945, 2.901, 24.628], [8.802, 6.346, 17.195], [3.198, 2.857, 22.668], [1.595, 1.533, 20.751], [3.329, 2.565, 20.615], [8.447, 5.711, 24.681], [1.77, 7.554, 16.167], [1.55, 4.029, 21.023], [8.338, 6.718, 20.751], [5.201, 7.959, 18.261], [10.199, 8.114, 22.667], [6.699, 8.112, 22.664], [6.531, 2.211, 20.698], [10.2, 6.861, 24.252], [4.949, 5.71, 24.669], [4.849, 10.171, 16.998], [10.2, 2.864, 22.667], [2.496, 8.614, 18.699], [3.2, 6.856, 24.243], [3.199, 8.109, 22.659], [10.201, 1.608, 24.248], [6.701, 0.14, 22.856], [6.7, 1.606, 24.252], [1.596, 0.013, 19.4], [8.347, 3.98, 21.101], [8.451, 0.458, 24.674], [1.449, 9.523, 23.146], [3.2, 1.606, 24.252], [10.007, 7.731, 20.618], [5.202, 3.949, 20.956], [8.449, 8.153, 24.62], [3.124, 7.747, 20.521], [4.949, 8.151, 24.617], [8.451, 2.899, 24.622], [4.949, 4.268, 23.149], [6.7, 5.387, 22.858], [8.45, 4.275, 23.152], [1.602, 9.254, 21.01], [0.115, 2.233, 16.457], [1.288, 6.676, 20.735], [1.452, 8.151, 24.618], [4.951, 9.522, 23.146], [3.144, 6.239, 18.996], [7.161, 2.958, 17.073], [1.452, 5.71, 24.676], [0.042, 3.563, 14.242], [6.694, 2.861, 22.671], [7.563, 8.964, 18.169], [4.897, 0.779, 14.9], [9.601, 8.274, 16.671], [3.481, 0.923, 18.96], [4.136, 2.278, 13.665], [2.9, 2.166, 16.121], [5.407, 6.577, 20.594], [6.456, 5.55, 13.837], [6.283, 8.615, 16.844], [7.219, 7.044, 16.11], [1.405, 1.11, 16.074], [3.258, 3.775, 17.053], [6.259, 4.424, 16.234], [7.425, 5.984, 18.525], [5.804, 5.966, 15.475], [6.283, 0.621, 19.134], [0.556, 8.399, 17.548], [8.518, 9.355, 20.894], [0.0, 4.005, 15.987], [0.109, 8.413, 14.271], [1.564, 4.516, 16.97], [1.266, 10.227, 17.247], [5.186, 2.172, 17.284], [6.49, 8.296, 20.224], [10.298, 3.966, 19.099]]}, "structure_after_r2SCAN": {"cell_angstrom": [10.5, 10.5, 30.0], "elements": "O O Si O Si Si Si O O O O Si O O O O O O O Si O Si O Si O Si Si O O Si O Si O O O O O Si O O Si O Si Si O O Si O O O O Si Si O O O Si O Si O O O O O O O O Si O Si Si O Hf O O Hf O Hf O O Hf O Hf O O O O O Hf Hf O O Hf O O O O Hf O O Hf O O O O O O O Hf Hf O O O O Hf O Hf O Hf Hf O O Hf Hf Hf O O Hf O O Hf O Hf O O O O Hf O Hf O O O O Ce O O O O O O Ti O Ti Ti O O Ti O Ti O Ti O O O O Ce O", "tags": "011100011011011010010101011011011011110001000101111110110001100010011101221111111222212112211211212112111122122121222221122211212222211122112121111111111111111111111111", "positions_angstrom": [[1.367, 3.552, 9.35], [1.885, 5.068, 11.346], [6.99, 4.723, 9.818], [4.437, 4.538, 12.537], [2.68, 0.043, 7.555], [1.785, 3.06, 7.854], [7.221, 2.867, 6.239], [4.502, 9.623, 13.496], [6.303, 9.233, 11.674], [1.906, 1.447, 7.787], [7.893, 0.824, 11.288], [4.892, 8.677, 12.239], [5.672, 4.278, 8.942], [10.338, 5.66, 15.606], [5.004, 7.133, 12.669], [3.459, 10.0, 8.901], [1.435, -0.069, 14.563], [0.466, 3.497, 6.929], [2.461, 7.602, 8.881], [5.034, 0.422, 18.219], [6.526, 1.433, 5.838], [0.834, 6.789, 14.971], [8.234, 2.994, 7.591], [7.573, 9.799, 10.873], [9.153, 5.465, 6.861], [5.603, 5.659, 12.487], [8.074, 0.152, 15.612], [6.089, 9.77, 7.072], [8.81, 8.786, 11.114], [7.487, 2.372, 11.508], [8.081, 5.749, 9.18], [10.427, 8.812, 11.118], [0.526, 2.827, 11.715], [5.876, 3.805, 6.452], [10.404, 8.757, 19.215], [4.179, 4.95, 16.586], [6.444, 5.517, 11.125], [1.775, 3.505, 10.916], [10.291, 7.312, 8.174], [7.688, 7.738, 7.649], [4.943, 3.433, 7.763], [9.322, -0.104, 14.61], [8.811, 6.591, 7.982], [9.366, 3.856, 6.709], [3.839, 0.305, 6.407], [3.79, 8.617, 11.037], [5.399, 0.698, 6.804], [3.179, 2.727, 11.244], [9.991, 5.12, 12.436], [8.396, 0.599, 17.176], [0.519, 7.342, 11.45], [0.869, 5.97, 12.214], [9.978, 3.517, 12.762], [5.242, 8.067, 8.862], [7.755, 3.366, 10.263], [7.133, 1.451, 15.227], [3.756, 8.474, 9.433], [8.5, 3.417, 5.319], [6.584, 8.789, 8.239], [5.885, 2.438, 11.786], [1.588, 6.182, 13.669], [1.533, 9.385, 7.259], [3.312, 3.668, 7.552], [7.314, 9.8, 9.288], [8.482, 2.908, 12.681], [0.505, 9.265, 9.651], [5.182, 1.82, 7.994], [0.138, 9.681, 13.947], [8.973, 3.907, 16.835], [4.418, 2.935, 12.306], [1.046, 8.33, 8.437], [0.276, 9.823, 12.341], [8.563, 9.008, 23.23], [5.065, -0.056, 24.757], [3.117, 3.19, 18.905], [8.769, -0.356, 19.116], [4.954, 7.255, 15.84], [7.036, 4.731, 20.314], [10.504, 0.713, 19.126], [4.759, 8.652, 21.024], [10.307, 2.188, 20.586], [10.311, 4.876, 22.948], [1.559, 3.757, 23.234], [3.313, -0.38, 22.945], [3.312, 4.867, 22.939], [8.535, 0.987, 20.594], [10.313, -0.375, 22.937], [7.01, 9.435, 15.503], [1.504, 4.678, 19.409], [6.813, 6.343, 24.33], [1.561, -0.058, 24.758], [4.933, 0.95, 21.193], [3.654, 6.852, 17.397], [1.558, 2.384, 24.708], [10.592, 6.268, 18.562], [7.0, 2.967, 19.077], [5.058, 2.386, 24.712], [8.892, 5.969, 17.275], [3.311, 2.342, 22.752], [1.717, 1.053, 20.841], [3.441, 2.1, 20.695], [8.56, 5.196, 24.764], [1.867, 7.182, 16.215], [1.67, 3.549, 21.099], [8.463, 6.257, 20.814], [5.264, 7.611, 18.317], [10.312, 7.599, 22.751], [6.812, 7.597, 22.747], [6.646, 1.761, 20.764], [10.313, 6.346, 24.336], [5.062, 5.194, 24.753], [4.949, 9.839, 16.989], [10.313, 2.349, 22.75], [2.589, 8.165, 18.769], [3.313, 6.341, 24.326], [3.312, 7.593, 22.743], [10.314, 1.092, 24.332], [6.814, -0.376, 22.94], [6.813, 1.09, 24.335], [1.715, -0.439, 19.488], [8.443, 3.491, 21.174], [8.564, -0.058, 24.758], [1.562, 9.007, 23.229], [3.313, 1.09, 24.336], [10.13, 7.277, 20.697], [5.319, 3.478, 21.029], [8.562, 7.638, 24.703], [3.239, 7.283, 20.602], [5.062, 7.635, 24.701], [8.564, 2.384, 24.705], [5.062, 3.753, 23.233], [6.813, 4.872, 22.942], [8.563, 3.759, 23.235], [1.705, 8.773, 21.089], [0.199, 1.872, 16.455], [1.393, 6.198, 20.819], [1.564, 7.636, 24.702], [5.064, 9.007, 23.229], [3.253, 5.792, 19.066], [7.307, 2.596, 17.147], [1.564, 5.195, 24.759], [0.081, 3.289, 14.245], [6.807, 2.345, 22.754], [7.65, 8.557, 18.217], [4.963, 0.594, 14.962], [9.705, 7.889, 16.757], [3.589, 0.505, 19.0], [4.226, 2.13, 13.697], [3.033, 1.731, 16.171], [5.509, 6.119, 20.639], [6.465, 5.402, 13.828], [6.36, 8.238, 16.88], [7.317, 6.672, 16.183], [1.492, 0.721, 16.18], [3.372, 3.356, 17.131], [6.458, 4.005, 16.158], [7.506, 5.584, 18.593], [5.916, 5.585, 15.535], [6.381, 0.232, 19.152], [0.664, 7.977, 17.638], [8.62, 8.884, 20.951], [0.111, 3.659, 16.013], [0.129, 8.118, 14.356], [1.689, 4.118, 16.993], [1.354, 9.821, 17.336], [5.286, 1.831, 17.348], [6.607, 7.845, 20.286], [10.412, 3.522, 19.187]]}, "run_times": ["melt and quench of 2 cells with the learned potential PET-MAD, 64 runs (168 atoms): 2,931 to 5,860 s each on 4 vCPUs (AMD EPYC).", "r²SCAN relaxation, 128 runs (168 atoms): 215 to 11,271 s each on 16 vCPUs (AMD EPYC, Intel Xeon).", "HSE06 single point, 4 runs (168 atoms): 455 to 694 s each on 16 vCPUs (AMD EPYC)."]}